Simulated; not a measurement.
{"formula": "BaNi2Sb2", "space_group": "C2/m", "property": "Mössbauer parameters", "of": {"nucleus": "121Sb"}, "method": {"name": "r²SCAN", "program": "dft", "known_error": "In our tests its isomer shifts missed 16 measured ones by 0.5 mm/s on average, and its quadrupole couplings missed 83 measured ones of various elements, three of them Sb's, by 10% in the median."}, "notes": ["The parameters are for atoms at rest. Velocities are for the γ ray of 37.13 keV. The coupling is eQVzz, for the ground level's tabulated quadrupole moment Q of −543 mb (Stone, IAEA, INDC(NDS)-0833, 2021).", "The isomer shift is against InSb, from the density at the nucleus by a straight line that is fitted to the measured shifts of 16 sites. In our tests that line put InSb itself at +0.47 mm/s, and not at zero. How well it ranks similar crystals hasn't been tested.", "Spin–orbit coupling is left out, which can move the gradients at and beside Sb. In our tests it moved some heavy elements' by next to nothing, and Bi's in Bi₂Se₃ by over half."], "caution": "The crystal's structure or ground state is in some doubt; see the notes after the results.", "values": {"sites": {"Sb": {"isomer_shift_mm_per_s": 0.66, "quadrupole_coupling_mm_per_s": -9.79, "Vzz_1e21_V_per_m2": 22.3, "asymmetry": 0.33, "Vzz_axis": "at 89° to its shortest bond (to Ni)"}}}, "structure": {"cell": {"a": 12.157, "b": 4.405, "c": 4.595, "beta": 109.44}, "sites": [["Ba", "2a", 0, 0, 0], ["Ni", "4i", 0.2459, 0, 0.8254], ["Sb", "4i", 0.3429, 0, 0.3987]], "relaxed_in": "r²SCAN", "starting_structure": "a calculated one, made by putting other elements into a structure from the Materials Project or the Crystallography Open Database and relaxing it with the learned potential PET-OMat"}, "ground_state": {"method": "r²SCAN", "program": "dft", "energy_above_hull_meV_per_atom": 0, "magnetic_order": "none"}, "notes_on_the_results": {"notes": ["By Löwdin's projections, Sb's valence shell holds 1.61 s and 3.64 p electrons, of which the p orbital along the axis of Vzz holds 1.10 electrons, and the two across it 1.27 each on average. These counts move charge from anions to cations, so they compare only between sites with like neighbours, and to about 0.03 electron. In our tests an imbalance of under 0.2 electron followed the gradient poorly. In a few test crystals an s electron was worth about −19 mm/s of shift, and a p electron +1.", "The remaining notes are on the crystal's structure and ground state.", "Only estimates put some other structures of this formula higher, so one may still be lower. They rest partly on a stored DFT result in the DFT code's r²SCAN+rVV10, shifted by a fit to the scale of the DFT code's r²SCAN, and partly on a structure that a learned potential relaxed, and DFT didn't."]}, "run_times": {"this_property": ["r²SCAN single point with electric field gradients, 2 runs (5 atoms): 17 s (1,600 k-points) and 28 s (3,600 k-points) on 16 vCPUs (AMD EPYC).", "r²SCAN single point (5 atoms, 880 k-points): 38 s on 4 vCPUs (AMD EPYC).", "Together these used 15 vCPU-minutes."]}}